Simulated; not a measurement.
{"formula": "Rb2PO3F", "space_group": "Pnma", "property": "band gap under pressure", "method": {"name": "r²SCAN, from cells of slightly less and more volume with the shape and atoms relaxed, at 0 K", "program": "dft", "known_error": "In our tests of r²SCAN on nine mostly stiff crystals without moments, the gap's dE/d ln V was on average 1.0 eV from the measured one and its dE/dP 7 meV per GPa, though a soft crystal's error per GPa can be many times that."}, "notes": ["The remaining notes are on the crystal's structure and ground state.", "The gap in r²SCAN is typically 20 to 30% too narrow, by our tests."], "values": {"gap_slope_with_pressure_meV_per_GPa": 152, "gap_slope_with_log_volume_eV": -4.45, "least_direct_gap_slope_with_log_volume_eV": -4.45, "hydrostatic_bulk_modulus_GPa": 29.3}, "structure": {"cell": {"a": 7.898, "b": 6.116, "c": 10.511}, "sites": [["Rb", "4c", 0.0037, 0.25, 0.2158], ["Rb", "4c", 0.1713, 0.25, 0.5796], ["P", "4c", 0.2421, 0.25, 0.9158], ["O", "4c", 0.3068, 0.25, 0.0511], ["O", "8d", 0.2251, 0.5417, 0.343], ["F", "4c", 0.0346, 0.25, 0.933]], "relaxed_in": "r²SCAN", "starting_structure": "a measured one from the Crystallography Open Database"}, "ground_state": {"method": "r²SCAN", "program": "dft", "energy_above_hull_meV_per_atom": 0, "band_gap_eV": 5.19, "magnetic_order": "none"}, "notes_on_the_results": {"notes": ["With 2% less and more volume (steps of 0.02 in ln V), and the shape and atoms relaxed, the pressure changes by +0.62 and −0.56 GPa, which is a bulk modulus of 29.3 GPa. Each 1% of volume changes a by 0.34%, b by 0.35% and c by 0.31%.", "The r²SCAN gap changes by +90 meV when squeezed and by −88 meV when stretched, so dE/d ln V is −4.45 eV and dE/dP is 151.8 meV per GPa.", "The gap stays direct, so the least direct gap has nearly the same slope."]}, "run_times": {"this_property": ["r²SCAN relaxation in a fixed cell, 8 runs (28 atoms, 72 k-points): from 14 s (2 steps) to 31 s (5 steps) on 16 vCPUs (AMD EPYC), summing to 2.5 min.", "r²SCAN single point with band energies, 3 runs (28 atoms, 24 k-points): from 11 s (bands at 33 k-points) to 13 s (bands at 52 k-points) on 16 vCPUs (AMD EPYC), summing to 36 s.", "Together these used 50 vCPU-minutes."]}}